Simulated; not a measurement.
{"material": "amorphous Er₀.₆La₀.₄O₁.₅ on 4H-SiC", "family": "amorphous insulators on GaN and silicon carbide", "design": {"channel": "4H-SiC", "host": "Er", "guest": "La", "share": 0.4, "nitrogen": 0}, "what": "one periodic stack of partly crystallised Er₀.₆La₀.₄O₁.₅ and 4H-SiC(0001), with two interfaces", "formula": "Er22La14C120H24O66Si120", "method": "Quenched from the melt with the learned potential PET-MAD, and partly relaxed in r²SCAN (our DFT code) with the channel's inner planes held. The barriers use this stack's line-up, HSE06 edges for the channel, and dielectric-dependent PBE0 edges for the vibrating glass. The channel is two mirrored halves, whose backs are capped with hydrogen and face each other across a gap.", "check_against_measurements": {"summary": "Barriers for holes were compared with 18 photoemission values from three groups, mostly of simple oxides on GaN. A change of insulator within one group's values was 0.63 eV off, against 1.03 eV for predicting no change, but among the metal oxides alone it was hardly better than predicting no change. Barriers for electrons failed the same check (1.6 eV off, no better than no change), and oxynitrides, the interface's own dipole and the other properties are unchecked.", "properties": {"barrier for holes": {"bar": "missed, with an error in a change of 0.63 eV, where 0.5 was allowed and predicting no change gives 1.03", "least_change_taken_as_resolved": "0.65 eV"}}, "failed": {"barrier for electrons": "an error in a change of 1.63 eV, against a bar of 0.50 and 1.60 for predicting no change"}}, "known_limit": "Against 12 measured cases on GaN and SiC, ten of this method's conduction edges were within about 0.8 eV, as often high as low. MgO's was about 3 eV too low, and that of an oxide of Al and Ti 1.5 eV too high. So a change in the barrier for electrons between insulators was no better than predicting none. Where our DFT code holds a lanthanide's 4f shell in the core, it uses pslibrary's PAW files with an added f projector. That projector was set by agreement with VASP, so a repeat in VASP isn't wholly independent.", "caveats": ["The learned potential treated Er as Y. DFT has Er with its 4f shell in the core, so the edges leave out any 4f levels.", "By our own rule, a cell is partly crystallised if its cations' strongest Bragg peak is over half a perfect crystal's. Glassy ones have 0.15 to 0.4 of it, and some lie between.", "The hybrid's gaps of these glasses can miss those of real films by about 2 eV either way. Silica's is 9.9 eV against a measured 8.9 (Afanas'ev and Stesmans, 2000), and MgO's barriers on GaN are 2.3 eV for holes and 0.1 for electrons, against a measured 1.2 and 2.8 (Supardan and colleagues, 2019)."], "quench_ps": 13.8, "partly_crystallised": true, "strongest_bragg_peak_of_the_cations": 0.641, "barriers_ev": {"electrons": -0.356, "holes": 2.667}, "r2scan_gap_at_one_k_point_ev": 1.996, "largest_force_left_ev_angstrom": 0.055, "structure_from_learned_potential": {"lattice_angstrom": [[9.228, 5.328, 0.0], [-9.228, 5.328, 0.0], [0.0, 0.0, 45.987]], "sites_fractional": [["Si", 0.9988, 0.5026, 0.598], ["Si", 0.1707, 0.8396, 0.5977], ["Si", 0.0014, 0.0059, 0.5957], ["Si", 0.1664, 0.336, 0.5959], ["Si", 0.3353, 0.6697, 0.5964], ["Si", 0.3347, 0.1751, 0.5947], ["Si", 0.5005, 0.5059, 0.5949], ["Si", 0.6647, 0.8394, 0.5967], ["Si", 0.5007, 0.0022, 0.5957], ["Si", 0.662, 0.3349, 0.595], ["Si", 0.8339, 0.671, 0.5975], ["Si", 0.8292, 0.1683, 0.5984], ["C", 0.1664, 0.6699, 0.5838], ["C", 0.3342, 0.0047, 0.5828], ["C", 0.1664, 0.1705, 0.5815], ["C", 0.3324, 0.5026, 0.582], ["C", 0.4995, 0.8359, 0.5819], ["C", 0.4997, 0.3393, 0.581], ["C", 0.6691, 0.6731, 0.583], ["C", 0.8326, 0.0042, 0.5831], ["C", 0.6664, 0.169, 0.5824], ["C", 0.8333, 0.5039, 0.5834], ["C", 0.0016, 0.8363, 0.5836], ["C", 0.9974, 0.3351, 0.5838], ["Si", 0.1663, 0.6672, 0.542], ["Si", 0.3332, 0.0003, 0.5414], ["Si", 0.1665, 0.1674, 0.5409], ["Si", 0.3329, 0.5003, 0.5411], ["Si", 0.4999, 0.8336, 0.5411], ["Si", 0.4999, 0.3343, 0.5406], ["Si", 0.6675, 0.6681, 0.5415], ["Si", 0.8329, 0.0009, 0.5417], ["Si", 0.667, 0.1668, 0.5414], ["Si", 0.8337, 0.5011, 0.5418], ["Si", 0.0002, 0.8334, 0.5418], ["Si", 0.999, 0.3334, 0.5419], ["C", 0.1667, 0.5, 0.5276], ["C", 0.3333, 0.8333, 0.5276], ["C", 0.1667, 1.0, 0.5276], ["C", 0.3333, 0.3333, 0.5276], ["C", 0.5, 0.6667, 0.5276], ["C", 0.5, 0.1667, 0.5276], ["C", 0.6667, 0.5, 0.5276], ["C", 0.8333, 0.8333, 0.5276], ["C", 0.6667, 1.0, 0.5276], ["C", 0.8333, 0.3333, 0.5276], ["C", 0.0, 0.6667, 0.5276], ["C", 0.0, 0.1667, 0.5276], ["Si", 0.1667, 0.5, 0.4864], ["Si", 0.3333, 0.8333, 0.4864], ["Si", 0.1667, 1.0, 0.4864], ["Si", 0.3333, 0.3333, 0.4864], ["Si", 0.5, 0.6667, 0.4864], ["Si", 0.5, 0.1667, 0.4864], ["Si", 0.6667, 0.5, 0.4864], ["Si", 0.8333, 0.8333, 0.4864], ["Si", 0.6667, 1.0, 0.4864], ["Si", 0.8333, 0.3333, 0.4864], ["Si", 0.0, 0.6667, 0.4864], ["Si", 0.0, 0.1667, 0.4864], ["C", 0.1667, 0.6667, 0.4727], ["C", 0.3333, 0.0, 0.4727], ["C", 0.1667, 0.1667, 0.4727], ["C", 0.3333, 0.5, 0.4727], ["C", 0.5, 0.8333, 0.4727], ["C", 0.5, 0.3333, 0.4727], ["C", 0.6667, 0.6667, 0.4727], ["C", 0.8333, 0.0, 0.4727], ["C", 0.6667, 0.1667, 0.4727], ["C", 0.8333, 0.5, 0.4727], ["C", 0.0, 0.8333, 0.4727], ["C", 0.0, 0.3333, 0.4727], ["Si", 0.1667, 0.6667, 0.4316], ["Si", 0.3333, 0.0, 0.4316], ["Si", 0.1667, 0.1667, 0.4316], ["Si", 0.3333, 0.5, 0.4316], ["Si", 0.5, 0.8333, 0.4316], ["Si", 0.5, 0.3333, 0.4316], ["Si", 0.6667, 0.6667, 0.4316], ["Si", 0.8333, 0.0, 0.4316], ["Si", 0.6667, 0.1667, 0.4316], ["Si", 0.8333, 0.5, 0.4316], ["Si", 0.0, 0.8333, 0.4316], ["Si", 0.0, 0.3333, 0.4316], ["C", 1.0, 0.5, 0.4181], ["C", 0.1667, 0.8333, 0.4181], ["C", 0.0, 0.0, 0.4181], ["C", 0.1667, 0.3333, 0.4181], ["C", 0.3333, 0.6667, 0.4181], ["C", 0.3333, 0.1667, 0.4181], ["C", 0.5, 0.5, 0.4181], ["C", 0.6667, 0.8333, 0.4181], ["C", 0.5, 1.0, 0.4181], ["C", 0.6667, 0.3333, 0.4181], ["C", 0.8333, 0.6667, 0.4181], ["C", 0.8333, 0.1667, 0.4181], ["Si", 1.0, 0.5, 0.3769], ["Si", 0.1667, 0.8333, 0.3769], ["Si", 0.0, 0.0, 0.3769], ["Si", 0.1667, 0.3333, 0.3769], ["Si", 0.3333, 0.6667, 0.3769], ["Si", 0.3333, 0.1667, 0.3769], ["Si", 0.5, 0.5, 0.3769], ["Si", 0.6667, 0.8333, 0.3769], ["Si", 0.5, 1.0, 0.3769], ["Si", 0.6667, 0.3333, 0.3769], ["Si", 0.8333, 0.6667, 0.3769], ["Si", 0.8333, 0.1667, 0.3769], ["C", 0.1667, 0.6667, 0.3632], ["C", 0.3333, 0.0, 0.3632], ["C", 0.1667, 0.1667, 0.3632], ["C", 0.3333, 0.5, 0.3632], ["C", 0.5, 0.8333, 0.3632], ["C", 0.5, 0.3333, 0.3632], ["C", 0.6667, 0.6667, 0.3632], ["C", 0.8333, 0.0, 0.3632], ["C", 0.6667, 0.1667, 0.3632], ["C", 0.8333, 0.5, 0.3632], ["C", 0.0, 0.8333, 0.3632], ["C", 0.0, 0.3333, 0.3632], ["H", 0.1667, 0.6667, 0.3399], ["H", 0.3333, 0.0, 0.3399], ["H", 0.1667, 0.1667, 0.3399], ["H", 0.3333, 0.5, 0.3399], ["H", 0.5, 0.8333, 0.3399], ["H", 0.5, 0.3333, 0.3399], ["H", 0.6667, 0.6667, 0.3399], ["H", 0.8333, 0.0, 0.3399], ["H", 0.6667, 0.1667, 0.3399], ["H", 0.8333, 0.5, 0.3399], ["H", 0.0, 0.8333, 0.3399], ["H", 0.0, 0.3333, 0.3399], ["Si", 0.9999, 0.4952, 0.9987], ["Si", 0.1648, 0.8272, 0.9994], ["Si", 0.999, 0.991, 0.002], ["Si", 0.1685, 0.3326, 0.0015], ["Si", 0.3369, 0.6667, 0.9999], ["Si", 0.3314, 0.1646, 0.998], ["Si", 0.5028, 0.5, 0.9989], ["Si", 0.6691, 0.8331, 0.0001], ["Si", 0.4964, 0.9947, 0.999], ["Si", 0.6655, 0.3301, 0.9981], ["Si", 0.8358, 0.6644, 0.9997], ["Si", 0.8313, 0.1628, 0.001], ["C", 0.1669, 0.6622, 0.0131], ["C", 0.331, 0.9977, 0.0126], ["C", 0.1662, 0.1637, 0.0136], ["C", 0.3364, 0.4997, 0.0134], ["C", 0.5013, 0.8324, 0.0138], ["C", 0.4996, 0.3313, 0.0123], ["C", 0.6683, 0.6652, 0.0131], ["C", 0.8345, 0.9982, 0.0144], ["C", 0.6638, 0.1637, 0.0129], ["C", 0.8328, 0.4954, 0.0127], ["C", 0.0006, 0.8273, 0.0147], ["C", 0.9996, 0.3306, 0.0138], ["Si", 0.1666, 0.6659, 0.0544], ["Si", 0.3329, 0.9997, 0.0541], ["Si", 0.167, 0.1662, 0.0548], ["Si", 0.3343, 0.5003, 0.0547], ["Si", 0.5001, 0.8333, 0.0546], ["Si", 0.5001, 0.3329, 0.054], ["Si", 0.6668, 0.6662, 0.0544], ["Si", 0.8333, 0.9997, 0.0551], ["Si", 0.6658, 0.1663, 0.0544], ["Si", 0.8331, 0.499, 0.0542], ["Si", 0.0002, 0.832, 0.0552], ["Si", 0.9999, 0.3332, 0.0548], ["C", 0.1667, 0.5, 0.0683], ["C", 0.3333, 0.8333, 0.0683], ["C", 0.1667, 1.0, 0.0683], ["C", 0.3333, 0.3333, 0.0683], ["C", 0.5, 0.6667, 0.0683], ["C", 0.5, 0.1667, 0.0683], ["C", 0.6667, 0.5, 0.0683], ["C", 0.8333, 0.8333, 0.0683], ["C", 0.6667, 1.0, 0.0683], ["C", 0.8333, 0.3333, 0.0683], ["C", 0.0, 0.6667, 0.0683], ["C", 0.0, 0.1667, 0.0683], ["Si", 0.1667, 0.5, 0.1095], ["Si", 0.3333, 0.8333, 0.1095], ["Si", 0.1667, 1.0, 0.1095], ["Si", 0.3333, 0.3333, 0.1095], ["Si", 0.5, 0.6667, 0.1095], ["Si", 0.5, 0.1667, 0.1095], ["Si", 0.6667, 0.5, 0.1095], ["Si", 0.8333, 0.8333, 0.1095], ["Si", 0.6667, 1.0, 0.1095], ["Si", 0.8333, 0.3333, 0.1095], ["Si", 0.0, 0.6667, 0.1095], ["Si", 0.0, 0.1667, 0.1095], ["C", 0.1667, 0.6667, 0.1232], ["C", 0.3333, 0.0, 0.1232], ["C", 0.1667, 0.1667, 0.1232], ["C", 0.3333, 0.5, 0.1232], ["C", 0.5, 0.8333, 0.1232], ["C", 0.5, 0.3333, 0.1232], ["C", 0.6667, 0.6667, 0.1232], ["C", 0.8333, 0.0, 0.1232], ["C", 0.6667, 0.1667, 0.1232], ["C", 0.8333, 0.5, 0.1232], ["C", 0.0, 0.8333, 0.1232], ["C", 0.0, 0.3333, 0.1232], ["Si", 0.1667, 0.6667, 0.1643], ["Si", 0.3333, 0.0, 0.1643], ["Si", 0.1667, 0.1667, 0.1643], ["Si", 0.3333, 0.5, 0.1643], ["Si", 0.5, 0.8333, 0.1643], ["Si", 0.5, 0.3333, 0.1643], ["Si", 0.6667, 0.6667, 0.1643], ["Si", 0.8333, 0.0, 0.1643], ["Si", 0.6667, 0.1667, 0.1643], ["Si", 0.8333, 0.5, 0.1643], ["Si", 0.0, 0.8333, 0.1643], ["Si", 0.0, 0.3333, 0.1643], ["C", 1.0, 0.5, 0.1778], ["C", 0.1667, 0.8333, 0.1778], ["C", 0.0, 0.0, 0.1778], ["C", 0.1667, 0.3333, 0.1778], ["C", 0.3333, 0.6667, 0.1778], ["C", 0.3333, 0.1667, 0.1778], ["C", 0.5, 0.5, 0.1778], ["C", 0.6667, 0.8333, 0.1778], ["C", 0.5, 1.0, 0.1778], ["C", 0.6667, 0.3333, 0.1778], ["C", 0.8333, 0.6667, 0.1778], ["C", 0.8333, 0.1667, 0.1778], ["Si", 1.0, 0.5, 0.219], ["Si", 0.1667, 0.8333, 0.219], ["Si", 0.0, 0.0, 0.219], ["Si", 0.1667, 0.3333, 0.219], ["Si", 0.3333, 0.6667, 0.219], ["Si", 0.3333, 0.1667, 0.219], ["Si", 0.5, 0.5, 0.219], ["Si", 0.6667, 0.8333, 0.219], ["Si", 0.5, 1.0, 0.219], ["Si", 0.6667, 0.3333, 0.219], ["Si", 0.8333, 0.6667, 0.219], ["Si", 0.8333, 0.1667, 0.219], ["C", 0.1667, 0.6667, 0.2327], ["C", 0.3333, 0.0, 0.2327], ["C", 0.1667, 0.1667, 0.2327], ["C", 0.3333, 0.5, 0.2327], ["C", 0.5, 0.8333, 0.2327], ["C", 0.5, 0.3333, 0.2327], ["C", 0.6667, 0.6667, 0.2327], ["C", 0.8333, 0.0, 0.2327], ["C", 0.6667, 0.1667, 0.2327], ["C", 0.8333, 0.5, 0.2327], ["C", 0.0, 0.8333, 0.2327], ["C", 0.0, 0.3333, 0.2327], ["H", 0.1667, 0.6667, 0.256], ["H", 0.3333, 0.0, 0.256], ["H", 0.1667, 0.1667, 0.256], ["H", 0.3333, 0.5, 0.256], ["H", 0.5, 0.8333, 0.256], ["H", 0.5, 0.3333, 0.256], ["H", 0.6667, 0.6667, 0.256], ["H", 0.8333, 0.0, 0.256], ["H", 0.6667, 0.1667, 0.256], ["H", 0.8333, 0.5, 0.256], ["H", 0.0, 0.8333, 0.256], ["H", 0.0, 0.3333, 0.256], ["O", 0.6622, 0.2499, 0.7865], ["O", 0.5582, 0.7358, 0.8543], ["O", 0.3407, 0.6696, 0.6316], ["Er", 0.3899, 0.088, 0.7975], ["La", 0.3319, 0.4051, 0.927], ["O", 0.3928, 0.0757, 0.7458], ["O", 0.6473, 0.3297, 0.6298], ["O", 0.3287, 0.6068, 0.9072], ["O", 0.2824, 0.3569, 0.8581], ["O", 0.992, 0.8684, 0.7453], ["O", 0.8324, 0.1622, 0.9652], ["O", 0.0761, 0.3812, 0.7817], ["O", 0.7383, 0.7278, 0.91], ["Er", 0.7666, 0.7425, 0.864], ["O", 0.1855, 0.1191, 0.788], ["O", 0.1733, 0.3331, 0.9656], ["O", 0.3042, 0.3737, 0.7482], ["O", 0.9833, 0.6767, 0.6888], ["La", 0.8558, 0.2204, 0.8], ["Er", 0.018, 0.8645, 0.663], ["O", 0.1903, 0.8774, 0.8117], ["La", 0.9956, 0.1719, 0.6661], ["La", 0.1956, 0.6357, 0.6678], ["O", 0.8205, 0.1606, 0.6346], ["O", 0.2166, 0.4295, 0.689], ["Er", 0.0053, 0.1487, 0.9433], ["O", 0.0779, 0.0703, 0.9066], ["O", 0.7105, 0.4855, 0.7434], ["Er", 0.3289, 0.5856, 0.8584], ["La", 0.6613, 0.2399, 0.732], ["La", 0.0066, 0.8399, 0.9261], ["Er", 0.3948, 0.8754, 0.7353], ["Er", 0.6884, 0.5224, 0.9327], ["Er", 0.3856, 0.0644, 0.6607], ["O", 0.6306, 0.0057, 0.7253], ["O", 0.2093, 0.0993, 0.6825], ["O", 0.5716, 0.7421, 0.7008], ["O", 0.8682, 0.5044, 0.9078], ["O", 0.9439, 0.6175, 0.7888], ["O", 0.8866, 0.9545, 0.8415], ["O", 0.6484, 0.6625, 0.7786], ["La", 0.5827, 0.8059, 0.8042], ["O", 0.6747, 0.8427, 0.965], ["O", 0.4874, 0.9857, 0.9635], ["Er", 0.1064, 0.4014, 0.7325], ["O", 0.5011, 0.9984, 0.6312], ["O", 0.9202, 0.3197, 0.8458], ["O", 0.1823, 0.6585, 0.7438], ["Er", 0.6573, 0.6864, 0.6612], ["O", 0.1812, 0.8522, 0.6342], ["Er", 0.6978, 0.483, 0.7931], ["La", 0.0229, 0.1794, 0.867], ["O", 0.5024, 0.516, 0.6305], ["O", 0.9974, 0.2865, 0.909], ["O", 0.6273, 0.0951, 0.9132], ["La", 0.7976, 0.929, 0.7319], ["O", 0.3288, 0.1685, 0.9623], ["La", 0.7877, 0.4325, 0.6664], ["O", 0.4937, 0.335, 0.9066], ["O", 0.9951, 0.5027, 0.6341], ["O", 0.4646, 0.3379, 0.8077], ["La", 0.9831, 0.8884, 0.7974], ["O", 0.6037, 0.1761, 0.6826], ["O", 0.3966, 0.1008, 0.848], ["O", 0.3724, 0.8734, 0.6865], ["O", 0.9886, 0.7651, 0.871], ["O", 0.1549, 0.8118, 0.9639], ["O", 0.3416, 0.1924, 0.63], ["Er", 0.9239, 0.5245, 0.8615], ["O", 0.842, 0.6656, 0.9643], ["O", 0.8509, 0.9126, 0.6813], ["O", 0.3445, 0.6705, 0.964], ["Er", 0.4338, 0.0999, 0.9294], ["O", 0.0086, 0.0149, 0.631], ["La", 0.1917, 0.1114, 0.734], ["Er", 0.3486, 0.3595, 0.6607], ["O", 0.3404, 0.5895, 0.8096], ["O", 0.0023, 0.487, 0.9629], ["Er", 0.8147, 0.2966, 0.9299], ["Er", 0.1785, 0.6532, 0.9357], ["La", 0.5311, 0.5455, 0.731], ["O", 0.5072, 0.5027, 0.9627], ["O", 0.1693, 0.3323, 0.6315], ["Er", 0.2185, 0.8777, 0.8604], ["O", 0.7163, 0.5154, 0.8456], ["O", 0.265, 0.8782, 0.9089], ["O", 0.6659, 0.3299, 0.9617], ["O", 0.9983, 0.1627, 0.7219], ["Er", 0.2753, 0.3626, 0.7954], ["Er", 0.1851, 0.6696, 0.7954], ["Er", 0.6058, 0.9634, 0.67], ["O", 0.4174, 0.8699, 0.7844], ["Er", 0.9553, 0.632, 0.7363], ["O", 0.8341, 0.6771, 0.6344], ["Er", 0.4774, 0.3244, 0.8564], ["La", 0.557, 0.8531, 0.928], ["O", 0.9089, 0.4065, 0.7178], ["O", 0.6546, 0.8445, 0.6325], ["O", 0.5632, 0.467, 0.6857], ["O", 0.9953, 0.9729, 0.9667], ["O", 0.8079, 0.9933, 0.7823], ["O", 0.1661, 0.6519, 0.8495]]}, "structure_after_r2scan": {"lattice_angstrom": [[9.228, 5.328, 0.0], [-9.228, 5.328, 0.0], [0.0, 0.0, 45.987]], "sites_fractional": [["Si", 0.9978, 0.5008, 0.5976], ["Si", 0.1694, 0.8376, 0.5976], ["Si", 0.0002, 0.0025, 0.5958], ["Si", 0.1653, 0.3338, 0.5959], ["Si", 0.334, 0.6681, 0.5965], ["Si", 0.334, 0.1729, 0.595], ["Si", 0.4988, 0.5039, 0.5948], ["Si", 0.6635, 0.8378, 0.5971], ["Si", 0.4998, 0.0003, 0.596], ["Si", 0.6615, 0.3334, 0.5948], ["Si", 0.8324, 0.6685, 0.5974], ["Si", 0.8298, 0.1679, 0.5983], ["C", 0.1657, 0.6685, 0.5838], ["C", 0.3337, 0.0033, 0.583], ["C", 0.1655, 0.1682, 0.5818], ["C", 0.3312, 0.5011, 0.5821], ["C", 0.4986, 0.8344, 0.5822], ["C", 0.4987, 0.3375, 0.5811], ["C", 0.6677, 0.6715, 0.5833], ["C", 0.832, 0.0024, 0.5835], ["C", 0.6657, 0.1674, 0.5827], ["C", 0.8323, 0.5021, 0.5832], ["C", 0.0003, 0.834, 0.5835], ["C", 0.9976, 0.3342, 0.5837], ["Si", 0.1663, 0.6669, 0.542], ["Si", 0.3332, 0.0002, 0.5415], ["Si", 0.1664, 0.167, 0.5411], ["Si", 0.3326, 0.5, 0.5412], ["Si", 0.4998, 0.8334, 0.5413], ["Si", 0.4996, 0.334, 0.5407], ["Si", 0.6673, 0.6679, 0.5416], ["Si", 0.8327, 0.0006, 0.5418], ["Si", 0.6668, 0.1664, 0.5415], ["Si", 0.8336, 0.5008, 0.5417], ["Si", 0.0001, 0.833, 0.5418], ["Si", 0.9991, 0.3332, 0.5419], ["C", 0.1667, 0.5, 0.5276], ["C", 0.3333, 0.8333, 0.5276], ["C", 0.1667, 1.0, 0.5276], ["C", 0.3333, 0.3333, 0.5276], ["C", 0.5, 0.6667, 0.5276], ["C", 0.5, 0.1667, 0.5276], ["C", 0.6667, 0.5, 0.5276], ["C", 0.8333, 0.8333, 0.5276], ["C", 0.6667, 1.0, 0.5276], ["C", 0.8333, 0.3333, 0.5276], ["C", 0.0, 0.6667, 0.5276], ["C", 0.0, 0.1667, 0.5276], ["Si", 0.1667, 0.5, 0.4864], ["Si", 0.3333, 0.8333, 0.4864], ["Si", 0.1667, 1.0, 0.4864], ["Si", 0.3333, 0.3333, 0.4864], ["Si", 0.5, 0.6667, 0.4864], ["Si", 0.5, 0.1667, 0.4864], ["Si", 0.6667, 0.5, 0.4864], ["Si", 0.8333, 0.8333, 0.4864], ["Si", 0.6667, 1.0, 0.4864], ["Si", 0.8333, 0.3333, 0.4864], ["Si", 0.0, 0.6667, 0.4864], ["Si", 0.0, 0.1667, 0.4864], ["C", 0.1667, 0.6667, 0.4727], ["C", 0.3333, 0.0, 0.4727], ["C", 0.1667, 0.1667, 0.4727], ["C", 0.3333, 0.5, 0.4727], ["C", 0.5, 0.8333, 0.4727], ["C", 0.5, 0.3333, 0.4727], ["C", 0.6667, 0.6667, 0.4727], ["C", 0.8333, 0.0, 0.4727], ["C", 0.6667, 0.1667, 0.4727], ["C", 0.8333, 0.5, 0.4727], ["C", 0.0, 0.8333, 0.4727], ["C", 0.0, 0.3333, 0.4727], ["Si", 0.1667, 0.6667, 0.4316], ["Si", 0.3333, 0.0, 0.4316], ["Si", 0.1667, 0.1667, 0.4316], ["Si", 0.3333, 0.5, 0.4316], ["Si", 0.5, 0.8333, 0.4316], ["Si", 0.5, 0.3333, 0.4316], ["Si", 0.6667, 0.6667, 0.4316], ["Si", 0.8333, 0.0, 0.4316], ["Si", 0.6667, 0.1667, 0.4316], ["Si", 0.8333, 0.5, 0.4316], ["Si", 0.0, 0.8333, 0.4316], ["Si", 0.0, 0.3333, 0.4316], ["C", 1.0, 0.5, 0.4181], ["C", 0.1667, 0.8333, 0.4181], ["C", 0.0, 0.0, 0.4181], ["C", 0.1667, 0.3333, 0.4181], ["C", 0.3333, 0.6667, 0.4181], ["C", 0.3333, 0.1667, 0.4181], ["C", 0.5, 0.5, 0.4181], ["C", 0.6667, 0.8333, 0.4181], ["C", 0.5, 1.0, 0.4181], ["C", 0.6667, 0.3333, 0.4181], ["C", 0.8333, 0.6667, 0.4181], ["C", 0.8333, 0.1667, 0.4181], ["Si", 1.0, 0.5, 0.3769], ["Si", 0.1667, 0.8333, 0.3769], ["Si", 0.0, 0.0, 0.3769], ["Si", 0.1667, 0.3333, 0.3769], ["Si", 0.3333, 0.6667, 0.3769], ["Si", 0.3333, 0.1667, 0.3769], ["Si", 0.5, 0.5, 0.3769], ["Si", 0.6667, 0.8333, 0.3769], ["Si", 0.5, 1.0, 0.3769], ["Si", 0.6667, 0.3333, 0.3769], ["Si", 0.8333, 0.6667, 0.3769], ["Si", 0.8333, 0.1667, 0.3769], ["C", 0.1667, 0.6667, 0.3632], ["C", 0.3333, 0.0, 0.3632], ["C", 0.1667, 0.1667, 0.3632], ["C", 0.3333, 0.5, 0.3632], ["C", 0.5, 0.8333, 0.3632], ["C", 0.5, 0.3333, 0.3632], ["C", 0.6667, 0.6667, 0.3632], ["C", 0.8333, 0.0, 0.3632], ["C", 0.6667, 0.1667, 0.3632], ["C", 0.8333, 0.5, 0.3632], ["C", 0.0, 0.8333, 0.3632], ["C", 0.0, 0.3333, 0.3632], ["H", 0.1667, 0.6667, 0.3399], ["H", 0.3333, 0.0, 0.3399], ["H", 0.1667, 0.1667, 0.3399], ["H", 0.3333, 0.5, 0.3399], ["H", 0.5, 0.8333, 0.3399], ["H", 0.5, 0.3333, 0.3399], ["H", 0.6667, 0.6667, 0.3399], ["H", 0.8333, 0.0, 0.3399], ["H", 0.6667, 0.1667, 0.3399], ["H", 0.8333, 0.5, 0.3399], ["H", 0.0, 0.8333, 0.3399], ["H", 0.0, 0.3333, 0.3399], ["Si", 0.0003, 0.4955, 0.9984], ["Si", 0.1646, 0.8275, 0.9992], ["Si", 0.9994, 0.9914, 0.0018], ["Si", 0.1681, 0.3314, 0.0013], ["Si", 0.3364, 0.6659, 0.9997], ["Si", 0.3318, 0.1642, 0.9979], ["Si", 0.5031, 0.4996, 0.999], ["Si", 0.6692, 0.8331, 0.9999], ["Si", 0.4959, 0.9949, 0.9989], ["Si", 0.666, 0.3302, 0.998], ["Si", 0.8349, 0.6641, 0.9994], ["Si", 0.8313, 0.1628, 0.0007], ["C", 0.1671, 0.6624, 0.0128], ["C", 0.331, 0.9973, 0.0125], ["C", 0.1666, 0.1633, 0.0135], ["C", 0.3359, 0.4989, 0.0131], ["C", 0.5011, 0.8321, 0.0133], ["C", 0.5001, 0.3311, 0.0121], ["C", 0.6681, 0.6653, 0.013], ["C", 0.8346, 0.9983, 0.0141], ["C", 0.664, 0.1635, 0.0125], ["C", 0.8332, 0.4958, 0.0123], ["C", 0.0001, 0.8272, 0.0143], ["C", 0.9997, 0.3307, 0.0134], ["Si", 0.1665, 0.6658, 0.0543], ["Si", 0.3327, 0.9996, 0.054], ["Si", 0.167, 0.166, 0.0547], ["Si", 0.3342, 0.5002, 0.0545], ["Si", 0.5, 0.8332, 0.0545], ["Si", 0.5002, 0.3329, 0.0539], ["Si", 0.6668, 0.6662, 0.0544], ["Si", 0.8334, 0.9997, 0.0549], ["Si", 0.6658, 0.1662, 0.0542], ["Si", 0.8332, 0.499, 0.054], ["Si", 0.0, 0.8319, 0.0549], ["Si", 0.9998, 0.3331, 0.0546], ["C", 0.1667, 0.5, 0.0683], ["C", 0.3333, 0.8333, 0.0683], ["C", 0.1667, 1.0, 0.0683], ["C", 0.3333, 0.3333, 0.0683], ["C", 0.5, 0.6667, 0.0683], ["C", 0.5, 0.1667, 0.0683], ["C", 0.6667, 0.5, 0.0683], ["C", 0.8333, 0.8333, 0.0683], ["C", 0.6667, 1.0, 0.0683], ["C", 0.8333, 0.3333, 0.0683], ["C", 0.0, 0.6667, 0.0683], ["C", 0.0, 0.1667, 0.0683], ["Si", 0.1667, 0.5, 0.1095], ["Si", 0.3333, 0.8333, 0.1095], ["Si", 0.1667, 1.0, 0.1095], ["Si", 0.3333, 0.3333, 0.1095], ["Si", 0.5, 0.6667, 0.1095], ["Si", 0.5, 0.1667, 0.1095], ["Si", 0.6667, 0.5, 0.1095], ["Si", 0.8333, 0.8333, 0.1095], ["Si", 0.6667, 1.0, 0.1095], ["Si", 0.8333, 0.3333, 0.1095], ["Si", 0.0, 0.6667, 0.1095], ["Si", 0.0, 0.1667, 0.1095], ["C", 0.1667, 0.6667, 0.1232], ["C", 0.3333, 0.0, 0.1232], ["C", 0.1667, 0.1667, 0.1232], ["C", 0.3333, 0.5, 0.1232], ["C", 0.5, 0.8333, 0.1232], ["C", 0.5, 0.3333, 0.1232], ["C", 0.6667, 0.6667, 0.1232], ["C", 0.8333, 0.0, 0.1232], ["C", 0.6667, 0.1667, 0.1232], ["C", 0.8333, 0.5, 0.1232], ["C", 0.0, 0.8333, 0.1232], ["C", 0.0, 0.3333, 0.1232], ["Si", 0.1667, 0.6667, 0.1643], ["Si", 0.3333, 0.0, 0.1643], ["Si", 0.1667, 0.1667, 0.1643], ["Si", 0.3333, 0.5, 0.1643], ["Si", 0.5, 0.8333, 0.1643], ["Si", 0.5, 0.3333, 0.1643], ["Si", 0.6667, 0.6667, 0.1643], ["Si", 0.8333, 0.0, 0.1643], ["Si", 0.6667, 0.1667, 0.1643], ["Si", 0.8333, 0.5, 0.1643], ["Si", 0.0, 0.8333, 0.1643], ["Si", 0.0, 0.3333, 0.1643], ["C", 1.0, 0.5, 0.1778], ["C", 0.1667, 0.8333, 0.1778], ["C", 0.0, 0.0, 0.1778], ["C", 0.1667, 0.3333, 0.1778], ["C", 0.3333, 0.6667, 0.1778], ["C", 0.3333, 0.1667, 0.1778], ["C", 0.5, 0.5, 0.1778], ["C", 0.6667, 0.8333, 0.1778], ["C", 0.5, 1.0, 0.1778], ["C", 0.6667, 0.3333, 0.1778], ["C", 0.8333, 0.6667, 0.1778], ["C", 0.8333, 0.1667, 0.1778], ["Si", 1.0, 0.5, 0.219], ["Si", 0.1667, 0.8333, 0.219], ["Si", 0.0, 0.0, 0.219], ["Si", 0.1667, 0.3333, 0.219], ["Si", 0.3333, 0.6667, 0.219], ["Si", 0.3333, 0.1667, 0.219], ["Si", 0.5, 0.5, 0.219], ["Si", 0.6667, 0.8333, 0.219], ["Si", 0.5, 1.0, 0.219], ["Si", 0.6667, 0.3333, 0.219], ["Si", 0.8333, 0.6667, 0.219], ["Si", 0.8333, 0.1667, 0.219], ["C", 0.1667, 0.6667, 0.2327], ["C", 0.3333, 0.0, 0.2327], ["C", 0.1667, 0.1667, 0.2327], ["C", 0.3333, 0.5, 0.2327], ["C", 0.5, 0.8333, 0.2327], ["C", 0.5, 0.3333, 0.2327], ["C", 0.6667, 0.6667, 0.2327], ["C", 0.8333, 0.0, 0.2327], ["C", 0.6667, 0.1667, 0.2327], ["C", 0.8333, 0.5, 0.2327], ["C", 0.0, 0.8333, 0.2327], ["C", 0.0, 0.3333, 0.2327], ["H", 0.1667, 0.6667, 0.256], ["H", 0.3333, 0.0, 0.256], ["H", 0.1667, 0.1667, 0.256], ["H", 0.3333, 0.5, 0.256], ["H", 0.5, 0.8333, 0.256], ["H", 0.5, 0.3333, 0.256], ["H", 0.6667, 0.6667, 0.256], ["H", 0.8333, 0.0, 0.256], ["H", 0.6667, 0.1667, 0.256], ["H", 0.8333, 0.5, 0.256], ["H", 0.0, 0.8333, 0.256], ["H", 0.0, 0.3333, 0.256], ["O", 0.6497, 0.2407, 0.7867], ["O", 0.5459, 0.708, 0.853], ["O", 0.338, 0.6671, 0.632], ["Er", 0.3786, 0.0875, 0.7981], ["La", 0.3342, 0.4164, 0.9275], ["O", 0.3812, 0.061, 0.7469], ["O", 0.6467, 0.3292, 0.6297], ["O", 0.324, 0.6112, 0.9059], ["O", 0.274, 0.3499, 0.8579], ["O", 0.9838, 0.8542, 0.7462], ["O", 0.8327, 0.1631, 0.9647], ["O", 0.0633, 0.3536, 0.7805], ["O", 0.7342, 0.7164, 0.9089], ["Er", 0.7592, 0.7316, 0.8636], ["O", 0.1796, 0.1102, 0.7886], ["O", 0.1715, 0.3292, 0.9651], ["O", 0.2959, 0.3608, 0.7482], ["O", 0.9765, 0.6627, 0.6894], ["La", 0.8432, 0.2082, 0.8003], ["Er", 0.0117, 0.8489, 0.6627], ["O", 0.1896, 0.8706, 0.8112], ["La", 0.9899, 0.1565, 0.6655], ["La", 0.1883, 0.6214, 0.6677], ["O", 0.8258, 0.165, 0.6346], ["O", 0.2117, 0.4161, 0.6897], ["Er", 0.0024, 0.1487, 0.9434], ["O", 0.0511, 0.056, 0.9061], ["O", 0.7028, 0.4715, 0.7434], ["Er", 0.3172, 0.5738, 0.8578], ["La", 0.6491, 0.224, 0.732], ["La", 0.999, 0.8361, 0.9267], ["Er", 0.3813, 0.8637, 0.7358], ["Er", 0.6847, 0.5167, 0.9327], ["Er", 0.374, 0.0505, 0.6603], ["O", 0.6131, 0.9857, 0.7245], ["O", 0.1988, 0.0772, 0.6828], ["O", 0.5631, 0.729, 0.6988], ["O", 0.8604, 0.4997, 0.9067], ["O", 0.9347, 0.6049, 0.789], ["O", 0.8715, 0.9431, 0.8411], ["O", 0.637, 0.6464, 0.7773], ["La", 0.5714, 0.7869, 0.8037], ["O", 0.6759, 0.843, 0.9646], ["O", 0.4845, 0.9863, 0.9631], ["Er", 0.0958, 0.3834, 0.7325], ["O", 0.4971, 0.9933, 0.6317], ["O", 0.915, 0.3179, 0.8455], ["O", 0.1705, 0.6456, 0.7446], ["Er", 0.6559, 0.6801, 0.6604], ["O", 0.1787, 0.8489, 0.6342], ["Er", 0.6886, 0.4719, 0.7923], ["La", 0.0122, 0.1732, 0.8675], ["O", 0.498, 0.5124, 0.6305], ["O", 0.9971, 0.2875, 0.9094], ["O", 0.6289, 0.1036, 0.9133], ["La", 0.7883, 0.9153, 0.7316], ["O", 0.3305, 0.1665, 0.9622], ["La", 0.784, 0.419, 0.6662], ["O", 0.4882, 0.3355, 0.906], ["O", 0.9923, 0.5001, 0.6338], ["O", 0.4559, 0.3305, 0.8074], ["La", 0.9778, 0.8768, 0.798], ["O", 0.5892, 0.1606, 0.6828], ["O", 0.3815, 0.0976, 0.8476], ["O", 0.3598, 0.8604, 0.6867], ["O", 0.9829, 0.7591, 0.8679], ["O", 0.1546, 0.8114, 0.9635], ["O", 0.3409, 0.1882, 0.6306], ["Er", 0.917, 0.5207, 0.8609], ["O", 0.8374, 0.6628, 0.9637], ["O", 0.8479, 0.8927, 0.6818], ["O", 0.3428, 0.6685, 0.9635], ["Er", 0.4327, 0.1015, 0.9297], ["O", 0.0056, 0.0039, 0.6313], ["La", 0.1813, 0.0957, 0.7337], ["Er", 0.3477, 0.3556, 0.6595], ["O", 0.3221, 0.5726, 0.8093], ["O", 0.0038, 0.4892, 0.9622], ["Er", 0.8175, 0.3006, 0.9304], ["Er", 0.1798, 0.6568, 0.9362], ["La", 0.5216, 0.5317, 0.7293], ["O", 0.5097, 0.5029, 0.9626], ["O", 0.1684, 0.3279, 0.6318], ["Er", 0.2114, 0.8694, 0.8602], ["O", 0.7105, 0.5091, 0.8446], ["O", 0.262, 0.8807, 0.9083], ["O", 0.6678, 0.3306, 0.9613], ["O", 0.9881, 0.1497, 0.7215], ["Er", 0.2656, 0.3514, 0.7944], ["Er", 0.1805, 0.6648, 0.7955], ["Er", 0.5834, 0.9423, 0.6707], ["O", 0.4064, 0.8463, 0.783], ["Er", 0.9473, 0.6159, 0.7366], ["O", 0.8321, 0.6731, 0.6343], ["Er", 0.4678, 0.321, 0.856], ["La", 0.557, 0.859, 0.9288], ["O", 0.9012, 0.3915, 0.7189], ["O", 0.6521, 0.8401, 0.6331], ["O", 0.5606, 0.4601, 0.6846], ["O", 0.997, 0.976, 0.9663], ["O", 0.7933, 0.9805, 0.7817], ["O", 0.1616, 0.6483, 0.8489]]}, "definitions": "The barrier for holes is the channel's valence edge less the insulator's, and that for electrons is the insulator's conduction edge less the channel's. By our own rule, the glass's valence edge passes over one filled level for every 20 anions, which in oxides usually puts it 0.2 to 0.7 eV under the highest, and with nitrogen can put it further. Its conduction edge passes over up to as many empty levels that are spread over fewer than ten atoms.", "run_times": ["r²SCAN and HSE06 on the channel's crystal in our DFT code (8 atoms): 8 s on 16 vCPUs (Intel Xeon).", "melt, quench and vibrations of the glass with PET-MAD, 6 runs (95 atoms): 1,516 to 1,742 s each on 4 vCPUs (AMD EPYC).", "r²SCAN relaxation of the glass in our DFT code, 6 runs (95 atoms): 236 to 958 s each on 16 vCPUs (Intel Xeon).", "levels of the glass in our DFT code, once with HSE06 and twice with dielectric-dependent PBE0, 6 runs (95 atoms): 348 to 632 s each on 16 vCPUs (Intel Xeon).", "melt and quench of the insulator on the channel with PET-MAD, 10 runs (270 atoms): 1,039 to 1,604 s each on 16 vCPUs (AMD EPYC).", "r²SCAN relaxation of the stack in our DFT code, 10 runs (366 atoms): 341 to 584 s each on 16 vCPUs (Intel Xeon)."]}